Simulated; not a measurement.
{"formula": "SrFePoO6", "space_group": "C2", "property": "orbital make-up of the electronic states", "method": {"name": "r²SCAN+U (U = 2.5 eV on Fe), with Löwdin's projections of the states", "program": "our DFT code", "known_error": "In our tests on eleven compounds of Cr to Ni, VASP's U, which acts on other orbitals than our DFT code's, gave the d states 1 to 9 points more of the valence edge, in one made the lowest empty state another band's, and moved the d states' centre up by up to 0.4 eV and the anion's p down by up to 0.6 in the five where those were compared, while another choice of orbitals often changes a share by 10 to 60% of itself."}, "notes": ["Our DFT code projects the states on free atoms' orbitals, made orthogonal by Löwdin's method, and our own script averages over energy, so counts and shares are approximate.", "A shell's centre is the mean energy of the middle 80% of its filled states, over all its element's atoms, and its marks are the means around their 10% and 90% points. Its count includes its share of the bonds, so a formally empty shell has one too.", "What a shell has below the lowest energy that is counted, as in the 2s bands of N, O and F, is left out, so its count can be short.", "Energies are from the valence-band top, and states are counted down to −12 eV. A shell may have gaps between its marks, so its centre is a mean and needn't be a level. Weight in a distant band can pull a mark far out, and the centre too.", "The U lowers the filled states of the shell that it acts on and raises the empty ones, so these figures depend on its size.", "The shares of the highest filled and the lowest empty state are means over any states that are degenerate with them. Those within 0.3 eV can differ, since a flatter band nearby can outweigh that state.", "The rest of the states lies in shells that aren't named, such as most elements' outer s, or in no orbital, as between the atoms. Most metals' empty p shells aren't projected on, so their neighbours' counts and shares take in part of that weight.", "The empty d shell of Sr is projected on for the shares, and not for the counts.", "The d shell of Sr is wide enough to take in part of the neighbours' states, so its weight in the filled states can be too high.", "These states are calculated without spin–orbit coupling, which would split Po 6p.", "The remaining notes are on the crystal's structure and ground state.", "Nearly all the compounds of Po from which the hull is built are copies of like elements' compounds, so a missing competing phase is likelier than usual.", "In our tests on oxides, the gap in r²SCAN with a U missed measured ones by 0.5 eV on average, and was about as often too wide as too narrow.", "r²SCAN+U can choose the wrong magnetic order, or give one to a crystal that really has none."], "caution": "The crystal's structure or ground state is in some doubt; see the notes after the results.", "structure": {"cell": {"a": 5.414, "b": 8.913, "c": 5.409, "beta": 91.96}, "sites": [["Sr", "2a", 0, 0, 0], ["Fe", "2b", 0, 0.6738, 0.5], ["Po", "2b", 0, 0.3331, 0.5], ["O", "4c", 0.1209, 0.5177, 0.7026], ["O", "4c", 0.1788, 0.8147, 0.6951], ["O", "4c", 0.1927, 0.1947, 0.7243]], "relaxed_in": "r²SCAN+U (U = 2.5 eV on Fe)", "starting_structure": "a guess, made by putting other elements into another crystal's structure, with its cell estimated from like compounds, by learned potentials and a fit to DFT's volumes"}, "values": {"filled_shells": {"Fe 3d": {"electrons_per_atom": 5.6, "centre_eV": -5.65, "lower_mark_eV": -7.0, "upper_mark_eV": -2.1}, "Po 6p": {"electrons_per_atom": 1.3, "centre_eV": -4.83, "lower_mark_eV": -6.1, "upper_mark_eV": -3.1}, "O 2p": {"electrons_per_atom": 5.0, "centre_eV": -2.45, "lower_mark_eV": -5.2, "upper_mark_eV": -1.0}}, "shares_within_0.3_eV_of_the_valence_band_top_percent": {"O 2p": 79, "Fe 3d": 16, "Sr 4d": 2, "Po 6p": 1, "the rest": 3}, "shares_within_0.3_eV_of_the_conduction_band_bottom_percent": {"O 2p": 65, "Fe 3d": 28, "Sr 4d": 2, "Po 6p": 1, "the rest": 5}, "shares_of_the_highest_filled_state_percent": {"O 2p": 80, "Fe 3d": 16, "Sr 4d": 2, "the rest": 2}, "shares_of_the_lowest_empty_state_percent": {"O 2p": 62, "Fe 3d": 28, "Po 6p": 2, "Sr 4d": 2, "the rest": 6}, "other_spins_edge_below_the_valence_band_top_eV": 0.72, "other_spins_edge_above_the_conduction_band_bottom_eV": 0.21, "top_and_bottom_have_opposite_spins": false}, "ground_state": {"method": "r²SCAN+U", "program": "our DFT code", "energy_above_hull_meV_per_atom": 71, "magnetic_order": "ferromagnetic"}, "notes_on_the_results": {"notes": ["The remaining notes are on the crystal's structure and ground state.", "The crystal's relaxation began in space group P312 with 9 atoms in the primitive cell, and didn't keep that symmetry.", "The electrons with a U may settle in several states, and this is the lowest that a search found in this cell."]}, "run_times": {"this_property": ["Our DFT code, r²SCAN+U single point with density of states, 2 runs (9 atoms, 294 k-points, 1,440-point k-mesh for the density of states, spin-polarised): 66 s to 1.7 min each on 16 vCPUs (Intel Xeon).", "Of these, the runs added for the analysis of the shells (methods run: r²SCAN+U) used 18 vCPU-minutes.", "Of these, the runs added for the analysis of the band edges (methods run: r²SCAN+U) used 27 vCPU-minutes.", "A calculation may also rest on runs that weren't added for it."]}}